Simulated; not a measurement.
{"formula": "KTl2MoF6", "space_group": "Fm-3m", "property": "orbital make-up of the electronic states", "method": {"name": "r²SCAN+U (U = 2.7 eV on Mo), with Löwdin's projections of the states", "program": "our DFT code", "known_error": "In our tests on eleven compounds of Cr to Ni, VASP's U, which acts on other orbitals than our DFT code's, gave the d states 1 to 9 points more of the valence edge, in one made the lowest empty state another band's, and moved the d states' centre up by up to 0.4 eV and the anion's p down by up to 0.6 in the five where those were compared, while another choice of orbitals often changes a share by 10 to 60% of itself."}, "notes": ["Our DFT code projects the states on free atoms' orbitals, made orthogonal by Löwdin's method, and our own script averages over energy, so counts and shares are approximate.", "A shell's centre is the mean energy of the middle 80% of its filled states, over all its element's atoms, and its marks are the means around their 10% and 90% points. Its count includes its share of the bonds, so a formally empty shell has one too.", "What a shell has below the lowest energy that is counted, as in the 2s bands of N, O and F, is left out, so its count can be short.", "Energies are from the valence-band top, and states are counted down to −12 eV, or −17 for K 3p and Tl 6s. A shell may have gaps between its marks, so its centre is a mean and needn't be a level. Weight in a distant band can pull a mark far out, and the centre too.", "The U lowers the filled states of the shell that it acts on and raises the empty ones, so these figures depend on its size.", "The shares of the highest filled and the lowest empty state are means over any states that are degenerate with them. Those within 0.3 eV can differ, since a flatter band nearby can outweigh that state.", "The rest of the states lies in shells that aren't named, such as most elements' outer s, or in no orbital, as between the atoms. Most metals' empty p shells aren't projected on, so their neighbours' counts and shares take in part of that weight.", "These states are calculated without spin–orbit coupling, which would split Tl 6p.", "The remaining notes are on the crystal's structure and ground state.", "The gap in r²SCAN+U may be too narrow, but a U on Mo or W can also open a gap in a crystal that is really a metal.", "r²SCAN+U can choose the wrong magnetic order, or give one to a crystal that really has none."], "caution": "The crystal's structure or ground state is in some doubt; see the notes after the results.", "values": {"filled_shells": {"K 3p": {"electrons_per_atom": 6.0, "centre_eV": -11.83, "lower_mark_eV": -11.9, "upper_mark_eV": -11.4}, "Tl 6s": {"electrons_per_atom": 1.9, "centre_eV": -4.38, "lower_mark_eV": -6.0, "upper_mark_eV": -2.9}, "Tl 6p": {"electrons_per_atom": 0.4, "centre_eV": -4.51, "lower_mark_eV": -6.3, "upper_mark_eV": -2.5}, "Mo 4d": {"electrons_per_atom": 3.9, "centre_eV": -2.42, "lower_mark_eV": -5.8, "upper_mark_eV": 0.0}, "F 2p": {"electrons_per_atom": 5.7, "centre_eV": -4.22, "lower_mark_eV": -5.5, "upper_mark_eV": -3.3}}, "shares_within_0.3_eV_of_the_valence_band_top_percent": {"Mo 4d": 69, "F 2p": 28, "Tl 6p": 2, "the rest": 2}, "shares_within_0.3_eV_of_the_conduction_band_bottom_percent": {"Tl 6p": 83, "Mo 4d": 2, "F 2p": 2, "the rest": 13}, "shares_of_the_highest_filled_state_percent": {"Mo 4d": 68, "F 2p": 30, "the rest": 1}, "shares_of_the_lowest_empty_state_percent": {"Tl 6p": 82, "Mo 4d": 3, "F 2p": 1, "the rest": 14}, "other_spins_edge_below_the_valence_band_top_eV": 2.67, "other_spins_edge_above_the_conduction_band_bottom_eV": 0.08, "top_and_bottom_have_opposite_spins": false}, "structure": {"cell": {"a": 9.056}, "sites": [["K", "4a", 0, 0, 0], ["Tl", "8c", 0.25, 0.25, 0.25], ["Mo", "4b", 0.5, 0.5, 0.5], ["F", "24e", 0.2731, 0, 0]], "relaxed_in": "r²SCAN+U (U = 2.7 eV on Mo)", "starting_structure": "a measured one from the Crystallography Open Database"}, "ground_state": {"method": "r²SCAN+U", "program": "our DFT code", "energy_above_hull_meV_per_atom": 14, "magnetic_order": "ferromagnetic", "kind_of_order_is_decided_in_this_method": false}, "notes_on_the_results": {"notes": ["The highest energy at which K 3p holds most of the states is −11.76 eV, and the next band begins 0.55 eV above that.", "The remaining notes are on the crystal's structure and ground state.", "The magnetic order is undecided, since the lowest states are too close to rank with confidence."]}, "run_times": {"this_property": ["Our DFT code, r²SCAN+U single point with density of states (10 atoms, 5×5×5 k-mesh, 11×11×11 k-mesh for the density of states, spin-polarised): 13 s on 16 vCPUs (AMD EPYC)."]}}